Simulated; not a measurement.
{"formula": "HfTi2Pd9", "space_group": "P4/mmm", "property": "Bader charges", "method": {"name": "r²SCAN, with Bader's analysis of the density", "program": "our DFT code", "known_error": "In our tests on over 100 crystals, our DFT code's and VASP's mean charges of an element differed by 0.01 e in the median, and by about 0.3 e at most, in perchlorates, where our DFT code's match a calculation with all the electrons."}, "notes": ["Sites are numbered by element in the order of the structure's list, and are given only where an element's atoms differ by 0.05 e or more.", "A Bader charge is not an oxidation state: in a salt it's usually smaller, and in an alloy it also counts how the atoms share the space.", "Our own script averages the atoms' charges, and gives any maximum of the density on a bond between two like atoms of a non-metal or metalloid to those atoms.", "Electrons between the atoms, as in an electride, count as an atom's unless the density has a maximum there.", "The values leave out spin–orbit coupling."], "caution": "The crystal's structure or ground state is in some doubt; see the notes after the results.", "structure": {"cell": {"a": 3.926, "c": 11.755}, "sites": [["Hf", "1a", 0, 0, 0], ["Ti", "2g", 0, 0, 0.3366], ["Pd", "1c", 0.5, 0.5, 0], ["Pd", "2e", 0, 0.5, 0.5], ["Pd", "2h", 0.5, 0.5, 0.3357], ["Pd", "4i", 0, 0.5, 0.1715]], "relaxed_in": "r²SCAN", "starting_structure": "a calculated one from the Alexandria database"}, "values": {"mean_charges_e": {"Hf": 1.85, "Ti": 1.57, "Pd": -0.55}, "charges_of_unlike_sites_e": {"Pd1": -0.62, "Pd2": -0.54, "Pd3": -0.52, "Pd4": -0.56}, "mean_basin_volumes_Å3": {"Hf": 12.3, "Ti": 9.7, "Pd": 16.6}}, "ground_state": {"method": "r²SCAN", "program": "our DFT code", "energy_above_hull_meV_per_atom": 12, "magnetic_order": "ferromagnetic", "kind_of_order_is_decided_in_this_method": false}, "notes_on_the_results": {"notes": ["The remaining notes are on the crystal's structure and ground state.", "The magnetic order is undecided, since no order with opposed spins was tried. DFT often gives a metal weak moments that the real one lacks, so this one's may not be real."]}, "run_times": {"this_property": ["Our DFT code, r²SCAN single point with Bader charges (12 atoms, 486 k-points, spin-polarised): 52 s on 16 vCPUs (Intel Xeon)."]}}